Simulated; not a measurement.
{"material": "amorphous SiO₂/largely crystalline HfO₂ with an oxide layer of Be, at 3.6×10¹⁴ cations/cm²", "family": "thinner and thicker dipole layers between amorphous silica and largely crystalline hafnia", "design": {"dopant": "Be", "codopant": null, "share": 50, "cations": 4}, "added_cations_1e14_per_cm2": {"Be": 3.63}, "method": "Learned potentials made this structure. NEP89 quenched the two films, and PET-MAD relaxed them, and then, with every mass set to 25 u, melted the middle of the stack at 5000 K, held it at 3200 K for 4.5 ps, cooled it to 1400 K in 9 ps and then to 100 K, and relaxed it. r²SCAN at 500 eV (PAW, Γ point, dipole correction) then relaxed it for up to 12 steps, towards 0.12 eV/Å. Atoms tagged 0 stayed where the potentials put them, and those tagged 2 moved as one body. The undoped stacks' and crystalline oxides' values were calculated beforehand in the DFT code, with the same PAW files. A threshold shift is the vacuum step of a blank, which is the same stack with a layer of HfO₂, less this stack's. The blank's layer has as many cations as this one. What HSE06 adds to the blank is taken from a blank with eight. No cell was tested for whether bonds still join the silica to the hafnia.", "check_against_measurements": "At this dose the method failed its check. With La, Al and Y, mean shifts from the blank were 0.165 V off, where predicting no shift gives 0.166, though the three came out in the measured order. From the stack with no layer, which wasn't the check's zero, they were 0.05 V off. The measured values were interpolated or scaled from other doses, and the other elements and quantities are unchecked at this one. No measured shift was compared for Be.", "limits": "There is no silicon channel, gate metal or fixed charge, and the layer was put at the interface by hand. The potentials have no explicit long-range electrostatics. PET-MAD's energies favour large dipoles more than r²SCAN's do, so it probably exaggerates differences between layers. The slab's free faces can set its gap. The melt's height is fixed by an assumed volume for each oxide, which the added thickness mostly repeats.", "note": "This is one small glass. Its step scatters from glass to glass by 0.6 to 1.2 V, depending on the layer, so only the mean of many is a prediction. A state's shares are as the DFT code divides it among the atoms, and another division would give other shares.", "zero_of_the_shifts": "The blank only adds HfO₂ to HfO₂, which should shift nothing, yet its vacuum step lies 0.21 ± 0.05 V from that of the stack with no layer, for an unknown cause. So the zero of these shifts is unsure by about that much, and those from the blank were mostly more negative than the measured ones.", "threshold_shift_of_all_cells_V": {"mean": 0.007, "standard_error": 0.064, "cells": 128, "mean_from_the_stack_with_no_layer": 0.22}, "r2SCAN": {"vacuum_step_hafnia_less_silica_eV": -3.425, "slab_gap_eV": 3.151, "highest_filled_state_shares": {"Si": 0.03, "O": 0.96, "Hf": 0.0, "Be": 0.01}, "lowest_empty_state_shares": {"Si": 0.0, "O": 0.39, "Hf": 0.61, "Be": 0.0}, "threshold_shift_V": 2.358, "largest_force_left_eV_per_angstrom": 0.117, "dopants": {"Be": {"effective_coordination_number": 3.07, "oxygen_bond_angstrom": 1.583, "share_of_its_oxygens_on_Si": 0.6, "share_of_its_oxygens_on_Hf": 0.5}}, "Si_O_Si_bridges": 41, "oxygens_on_one_Si": 14, "O_O_bonds": 0}, "structure_from_the_learned_potentials": {"cell_angstrom": [10.5, 10.5, 27.0], "elements": "Si Si Si O O Si O Si O O O O O Si O Si O Si O O O Si O O Si O O O O O Si Si Si O Si Si O Si O O O O Si O Si O O O O O Si Si O O O Si Si O O O Si O O Si O O O O O O O O Hf O O O Hf O O O O O O O O O O O Hf Hf O O O O Hf O Hf Hf Hf Hf Hf O O O O Hf O Hf O Hf Hf O O O O Hf O O Hf O Hf Hf Hf O O Hf Hf O Hf Hf O O O O Hf O O O O O O O O O Be O Be O Be Be O O", "tags": "10000010011110101010001000001111110011000001101000111111111011110110100012221221221222211111122111212121121212221121112221122111221221211122122111111111", "positions_angstrom": [[9.499, 2.427, 13.25], [4.351, 6.326, 8.778], [2.448, 8.462, 7.929], [2.838, 4.144, 6.089], [7.627, 9.33, 5.231], [5.653, 1.527, 7.679], [5.275, 0.595, 8.934], [7.677, 0.293, 5.926], [6.146, 0.677, 6.359], [3.569, 5.015, 12.2], [8.876, 5.454, 12.198], [4.819, 7.302, 12.759], [3.116, 9.372, 13.088], [7.079, 5.138, 6.032], [8.826, 9.994, 11.894], [1.261, 4.443, 6.339], [3.811, 6.505, 10.254], [0.442, 7.311, 6.28], [4.602, 9.159, 10.772], [1.574, 8.473, 6.546], [0.241, 3.421, 5.538], [9.214, 2.897, 5.854], [1.662, 5.019, 10.462], [8.537, 1.519, 5.195], [8.112, 7.9, 5.862], [5.745, 7.101, 8.62], [7.882, 7.853, 7.482], [10.353, 6.924, 7.731], [1.267, 2.578, 9.762], [0.596, 10.391, 10.679], [10.448, 7.783, 9.153], [9.515, 10.244, 10.418], [9.168, 5.7, 10.634], [10.278, 6.84, 10.441], [7.291, 6.694, 8.472], [4.309, 4.074, 6.768], [8.76, 8.865, 14.441], [9.529, 9.776, 13.348], [3.362, 9.729, 8.277], [4.557, 2.524, 7.08], [8.149, 4.062, 5.47], [8.451, 0.153, 7.344], [8.473, 1.536, 8.212], [9.377, 8.98, 9.406], [4.097, 10.283, 9.672], [7.405, 5.312, 7.623], [1.444, 8.351, 9.186], [3.285, 7.091, 7.844], [7.002, 2.208, 8.282], [9.685, 7.836, 5.427], [4.592, 8.894, 12.402], [2.648, 5.998, 11.267], [7.865, 6.36, 9.926], [10.465, 4.556, 17.959], [9.382, 0.945, 14.101], [1.476, 2.578, 14.599], [7.77, 4.794, 13.175], [8.92, 1.064, 9.692], [9.706, 4.359, 9.912], [4.376, 4.826, 8.202], [4.85, 5.683, 12.941], [8.072, 3.167, 13.24], [6.331, 5.114, 12.525], [0.771, 4.066, 9.508], [0.984, 4.418, 7.959], [3.262, 0.803, 10.576], [4.238, 0.94, 14.582], [9.368, 2.627, 7.452], [0.534, 9.303, 13.244], [7.318, 6.586, 5.297], [1.026, 5.926, 5.701], [5.529, 4.662, 5.842], [1.544, 9.959, 17.635], [3.822, 6.416, 19.982], [6.309, 1.17, 21.742], [3.822, 9.915, 19.984], [6.447, 3.033, 17.584], [6.352, 6.416, 19.785], [1.105, 6.412, 19.806], [5.152, 3.076, 16.101], [6.308, 4.667, 21.739], [3.51, 1.162, 21.802], [8.273, 2.713, 16.515], [8.749, 8.164, 21.805], [1.064, 4.662, 21.762], [6.309, 8.172, 21.735], [9.079, 2.909, 19.99], [4.649, 5.121, 14.406], [6.409, 9.823, 17.615], [3.814, 8.192, 16.42], [10.172, 6.464, 16.176], [2.49, 4.552, 17.66], [5.685, 9.713, 13.224], [6.351, 9.923, 19.781], [2.361, 6.413, 21.385], [10.417, 1.222, 18.16], [1.232, 6.404, 17.609], [9.149, 4.662, 16.253], [10.196, 1.161, 20.285], [9.502, 1.095, 16.322], [7.602, 9.914, 21.37], [2.592, 6.523, 16.052], [1.106, 9.914, 19.804], [8.045, 5.26, 14.711], [5.199, 4.667, 18.103], [2.361, 2.912, 21.385], [10.251, 2.206, 11.916], [10.194, 4.661, 20.288], [5.153, 8.232, 18.178], [7.602, 6.414, 21.372], [2.361, 9.913, 21.386], [9.078, 9.912, 19.988], [5.166, 6.589, 16.272], [2.621, 1.141, 17.958], [6.354, 2.912, 19.782], [1.58, 2.778, 17.852], [5.76, 1.189, 18.047], [2.664, 9.713, 15.794], [7.602, 2.91, 21.371], [3.509, 8.163, 21.801], [4.94, 4.666, 20.266], [3.972, 4.9, 16.189], [6.412, 6.468, 17.752], [1.106, 2.907, 19.803], [3.824, 2.914, 19.986], [9.297, 8.36, 16.294], [1.55, 1.419, 11.298], [7.669, 7.942, 17.397], [4.939, 8.167, 20.264], [4.942, 1.165, 20.265], [2.516, 8.193, 17.957], [1.065, 8.164, 21.762], [8.748, 4.66, 21.803], [10.485, 8.14, 18.107], [10.195, 8.163, 20.287], [7.688, 4.928, 17.524], [5.425, 9.522, 15.926], [8.144, 10.298, 16.821], [1.066, 1.165, 21.762], [8.752, 1.16, 21.804], [2.85, 3.274, 15.115], [9.079, 6.413, 19.993], [3.508, 4.665, 21.8], [0.123, 9.892, 16.187], [1.765, 8.539, 12.73], [0.826, 2.132, 16.048], [2.92, 0.059, 14.262], [1.852, 1.384, 13.583], [4.188, 2.303, 15.151], [5.3, 10.312, 14.54], [0.061, 3.394, 14.186], [1.988, 7.191, 12.081]]}, "structure_after_r2SCAN": {"cell_angstrom": [10.5, 10.5, 27.0], "elements": "Si Si Si O O Si O Si O O O O O Si O Si O Si O O O Si O O Si O O O O O Si Si Si O Si Si O Si O O O O Si O Si O O O O O Si Si O O O Si Si O O O Si O O Si O O O O O O O O Hf O O O Hf O O O O O O O O O O O Hf Hf O O O O Hf O Hf Hf Hf Hf Hf O O O O Hf O Hf O Hf Hf O O O O Hf O O Hf O Hf Hf Hf O O Hf Hf O Hf Hf O O O O Hf O O O O O O O O O Be O Be O Be Be O O", "tags": "10000010011110101010001000001111110011000001101000111111111011110110100012221221221222211111122111212121121212221121112221122111221221211122122111111111", "positions_angstrom": [[9.53, 2.392, 13.233], [4.351, 6.326, 8.778], [2.448, 8.462, 7.929], [2.838, 4.144, 6.089], [7.627, 9.33, 5.231], [5.653, 1.527, 7.679], [5.294, 0.579, 8.93], [7.677, 0.293, 5.926], [6.146, 0.677, 6.359], [3.612, 4.948, 12.152], [8.911, 5.405, 12.171], [4.863, 7.253, 12.727], [3.163, 9.313, 13.07], [7.079, 5.138, 6.032], [8.869, 9.976, 11.88], [1.261, 4.443, 6.339], [3.791, 6.486, 10.251], [0.442, 7.311, 6.28], [4.614, 9.118, 10.734], [1.574, 8.473, 6.546], [0.241, 3.421, 5.538], [9.214, 2.897, 5.854], [1.652, 4.948, 10.493], [8.537, 1.519, 5.195], [8.112, 7.9, 5.862], [5.745, 7.101, 8.62], [7.882, 7.853, 7.482], [10.353, 6.924, 7.731], [1.262, 2.532, 9.7], [0.615, 10.379, 10.657], [10.458, 7.77, 9.148], [9.534, 10.234, 10.39], [9.182, 5.677, 10.602], [10.297, 6.816, 10.432], [7.291, 6.694, 8.472], [4.309, 4.074, 6.768], [8.789, 8.844, 14.413], [9.579, 9.743, 13.319], [3.362, 9.729, 8.277], [4.557, 2.524, 7.08], [8.149, 4.062, 5.47], [8.451, 0.153, 7.344], [8.473, 1.536, 8.212], [9.381, 8.961, 9.401], [4.117, 10.267, 9.658], [7.405, 5.312, 7.623], [1.452, 8.342, 9.193], [3.285, 7.091, 7.844], [7.002, 2.208, 8.282], [9.685, 7.836, 5.427], [4.635, 8.846, 12.355], [2.65, 5.939, 11.263], [7.873, 6.353, 9.924], [10.513, 4.518, 17.905], [9.432, 0.906, 14.074], [1.511, 2.512, 14.571], [7.799, 4.742, 13.126], [8.928, 1.062, 9.694], [9.704, 4.33, 9.887], [4.376, 4.826, 8.202], [4.885, 5.633, 12.885], [8.099, 3.115, 13.221], [6.359, 5.047, 12.484], [0.768, 4.033, 9.489], [0.984, 4.418, 7.959], [3.323, 0.792, 10.6], [4.279, 0.912, 14.519], [9.368, 2.627, 7.452], [0.581, 9.257, 13.241], [7.318, 6.586, 5.297], [1.026, 5.926, 5.701], [5.529, 4.662, 5.842], [1.588, 9.942, 17.575], [3.881, 6.387, 19.924], [6.368, 1.14, 21.683], [3.881, 9.886, 19.926], [6.494, 3.006, 17.51], [6.41, 6.387, 19.726], [1.163, 6.383, 19.747], [5.211, 3.038, 16.031], [6.367, 4.638, 21.68], [3.568, 1.133, 21.744], [8.321, 2.675, 16.482], [8.808, 8.134, 21.746], [1.122, 4.633, 21.703], [6.368, 8.143, 21.676], [9.137, 2.88, 19.932], [4.682, 5.08, 14.36], [6.436, 9.796, 17.544], [3.834, 8.162, 16.356], [10.215, 6.425, 16.133], [2.538, 4.527, 17.622], [5.731, 9.672, 13.166], [6.41, 9.894, 19.722], [2.419, 6.384, 21.327], [10.473, 1.195, 18.112], [1.27, 6.365, 17.549], [9.191, 4.622, 16.175], [10.255, 1.131, 20.226], [9.538, 1.054, 16.275], [7.66, 9.885, 21.311], [2.624, 6.489, 16.001], [1.164, 9.885, 19.746], [8.079, 5.22, 14.662], [5.247, 4.631, 18.05], [2.419, 2.882, 21.326], [10.323, 2.223, 11.918], [10.252, 4.631, 20.229], [5.183, 8.204, 18.12], [7.66, 6.384, 21.313], [2.419, 9.884, 21.327], [9.137, 9.882, 19.93], [5.194, 6.56, 16.223], [2.681, 1.116, 17.955], [6.412, 2.883, 19.724], [1.637, 2.742, 17.792], [5.799, 1.164, 18.002], [2.703, 9.703, 15.767], [7.66, 2.881, 21.313], [3.568, 8.134, 21.743], [4.999, 4.636, 20.207], [4.015, 4.868, 16.136], [6.448, 6.438, 17.691], [1.165, 2.878, 19.744], [3.883, 2.885, 19.928], [9.332, 8.317, 16.246], [1.584, 1.403, 11.23], [7.686, 7.911, 17.32], [4.998, 8.138, 20.205], [5.0, 1.136, 20.206], [2.549, 8.163, 17.904], [1.124, 8.135, 21.704], [8.806, 4.631, 21.744], [10.517, 8.103, 18.068], [10.253, 8.134, 20.229], [7.725, 4.91, 17.439], [5.452, 9.495, 15.864], [8.191, 10.272, 16.816], [1.124, 1.136, 21.704], [8.81, 1.13, 21.745], [2.873, 3.234, 15.091], [9.138, 6.383, 19.934], [3.566, 4.635, 21.742], [0.15, 9.845, 16.155], [1.806, 8.479, 12.723], [0.917, 1.999, 16.012], [2.96, 0.038, 14.184], [1.897, 1.343, 13.539], [4.23, 2.281, 15.083], [5.334, 10.28, 14.469], [0.071, 3.34, 14.233], [2.0, 7.104, 12.128]]}, "run_times": ["melt and quench of 2 cells with the learned potential PET-MAD, 64 runs (152 atoms): 2,042 to 4,110 s each on 4 vCPUs (AMD EPYC, Intel Xeon).", "r²SCAN relaxation, 128 runs (152 atoms): 95 to 919 s each on 16 vCPUs (AMD EPYC, Intel Xeon).", "HSE06 single point, 4 runs (152 atoms): 384 to 696 s each on 16 vCPUs (AMD EPYC, Intel Xeon)."]}